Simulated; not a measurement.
{"formula": "Cs3Li2I5", "space_group": "Imm2", "property": "effective masses", "method": {"name": "r²SCAN+rVV10 without spin–orbit coupling or phonons, as the bare bands' conductivity masses, averaged over each edge's carriers at 300 K", "program": "The DFT code and BoltzTraP2 26.3.1", "known_error": "In our tests against HSE06 with spin–orbit coupling, r²SCAN's mean masses were 8% off for the electrons of 12 semiconductors and 13% off for the holes of nine, which were mostly too light."}, "notes": ["A carrier's mass is the harmonic mean over directions.", "The distance to the next band is the least at one k-point, among the states within 0.1 eV of the edge.", "Spin–orbit coupling on its heavy atoms can change the masses markedly.", "Coordinates of k are in the reciprocal axes of the conventional cell.", "The remaining notes are on the crystal's structure and ground state.", "The gap of a halide in r²SCAN+rVV10 is typically 25 to 35% too narrow, by our tests.", "With spin–orbit coupling a gap in r²SCAN+rVV10 is usually too narrow, so it needn't be nearer the real one than the gap without."], "caution": "Some of these results are doubtful; see the notes after them.", "structure": {"cell": {"a": 4.644, "b": 27.165, "c": 6.468}, "sites": [["Cs", "2a", 0, 0, 0], ["Cs", "4d", 0, 0.1179, 0.4985], ["Li", "4d", 0, 0.2836, 0.4574], ["I", "2b", 0, 0.5, 0.0008], ["I", "4d", 0, 0.2699, 0.0269], ["I", "4d", 0, 0.384, 0.5038]], "relaxed_in": "r²SCAN+rVV10", "starting_structure": "a calculated one from the Open Quantum Materials Database"}, "values": {"electron_mass_mₑ": 0.46, "electron_masses_by_direction_mₑ": {"along a": 0.31, "along c": 0.52, "along b": 0.73}, "electron_density_of_states_mass_mₑ": 0.59, "effective_density_of_conduction_states_at_300_K_per_cm3": 1.1e+19, "conduction_bottom_at": "Γ", "distance_to_the_next_conduction_band_eV": 0.09, "hole_mass_mₑ": 1.6, "hole_masses_by_direction_mₑ": {"along c": 0.87, "along a": 1.7, "along b": 6.4}, "hole_density_of_states_mass_mₑ": 1.5, "effective_density_of_valence_states_at_300_K_per_cm3": 4.5e+19, "valence_top_at": "Γ", "distance_to_the_next_valence_band_eV": 0.23}, "ground_state": {"method": "r²SCAN+rVV10", "program": "dft", "energy_above_hull_meV_per_atom": 1, "magnetic_order": "none"}, "notes_on_the_results": {"notes": ["With spin–orbit coupling the conduction bottom is at the zone-boundary point k = (0, 1, 0), so the electrons' masses may differ from these."]}, "run_times": {"this_property": ["r²SCAN+rVV10 single point with band energies, 6 runs (10 atoms, 25 k-points): from 11 s (bands at 40 k-points) to 43 s (bands at 320 k-points) on 16 vCPUs (Intel Xeon), summing to 2.5 min.", "BoltzTraP2, band interpolation and Boltzmann transport (10 atoms, 9 bands, 434 irreducible k-points): 11 s on 4 vCPUs (Intel Xeon).", "Together these used 40 vCPU-minutes."]}}